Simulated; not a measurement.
{"formula": "Ca3PdZn3", "space_group": "C2/m", "property": "optical response and colour of a metal", "method": {"name": "r²SCAN", "program": "dft", "known_error": "In our tests on 21 metals, its reflectance near 633 nm missed the measured one by 4 percentage points in the median, but by 19 to 28 in copper, TiN and AuAl₂, and in an earlier test by 38 in VN."}, "notes": ["The spectrum is that of independent particles, without local fields or spin–orbit coupling. The free electrons' damping isn't calculated, but taken as 0.1 eV. The transitions between bands are smeared by 0.1 eV, and their lifetimes, which would smooth peaks and dips, are left out.", "A reflectance is a flat surface's at normal incidence, and the colour is that of its mirror reflection in daylight. They and ε are means over polarisations. The film is free-standing and has that mean ε, and the sunlight is AM1.5G. The sphere is far smaller than the wavelength, and a value for a range is a mean over photon energy.", "The lowest plasmon is taken as the first energy at which ε₁ rises through zero with an ε₂ under 2, or under 5 if that zero is sharp. The strongest peak of energy loss can lie far higher. Over 8 eV ε₁ often grazes zero, so the plasmon can be many eV wide, and another zero could have counted. Its energy hasn't been tested against measurement."], "structure": {"cell": {"a": 10.682, "b": 4.363, "c": 14.966, "beta": 108.88}, "sites": [["Ca", "4i", 0.0348, 0, 0.3881], ["Ca", "4i", 0.1085, 0, 0.9214], ["Ca", "4i", 0.2558, 0, 0.2392], ["Pd", "4i", 0.2594, 0, 0.6054], ["Zn", "4i", 0.3589, 0, 0.4629], ["Zn", "4i", 0.4038, 0, 0.9219], ["Zn", "4i", 0.446, 0, 0.7648]], "relaxed_in": "r²SCAN", "starting_structure": "a guess, made by putting other elements into a known structure and scaling its cell"}, "values": {"unscreened_plasma_energy_of_free_electrons_eV": 3.72, "least_unscreened_plasma_energy_over_polarisations_eV": 2.67, "polarisation_of_plasmon_and_onset": "in the direction in which the crystal conducts best", "lowest_plasmon_eV": 10.95, "interband_onset_eV": null, "reflectance_percent": {"450 nm": 62, "550 nm": 64, "633 nm": 69, "650 nm": 71}, "permittivity_at_633_nm": {"ε1": -10, "ε2": 9.2}, "interband_ε2": {"0.5 eV": 103, "0.75 eV": 44, "1 eV": 32, "1.25 eV": 21, "1.5 eV": 15, "2 eV": 8.8, "3 eV": 4.4, "5 eV": 3.5}, "plasmonic_quality_−ε1/ε2_at_633_nm": 1.1, "colour_CIELAB": {"L*": 84, "a*": 1, "b*": 2, "C*": 3}, "sunlight_absorbed_by_an_opaque_piece_percent": 29, "daylight_through_a_10_nm_film_percent": 40, "width_of_hyperbolic_range_eV": 0.0, "absorption_of_a_small_sphere_in_water_um2_per_um3": {"400 to 700 nm": 35, "700 to 1350 nm": 4.5}, "mean_interband_ε2_from_800_to_2500_nm": 36}, "ground_state": {"method": "r²SCAN", "program": "dft", "energy_above_hull_meV_per_atom": 23, "magnetic_order": "none"}, "notes_on_the_results": {"notes": ["The free electrons' plasma energy is 3.72 eV (4.2 along b, 4.0 perpendicular to the ab plane and 2.7 along a). The plasmon is given for light polarised in the direction in which the crystal conducts best. That polarisation's ε₁ first rises through zero at 4.50 eV, but with an ε₂ of 3.3 that is too damped to count as a plasmon. With such a loss a zero counts only if its width is under a fifth of its energy, and this one's width is 2.18 eV. The lowest zero that is sharp, or has little loss, is the plasmon at 10.95 eV.", "For light polarised in the direction in which the crystal conducts best, the ε₂ of the transitions between bands is already over 1 at 0.3 eV, the lowest energy that is looked at, so no onset is given. A clear window, in which it stays under 1 just above the plasmon, is looked for only where the plasmon lies under 5 eV.", "At 633 nm, depending on the polarisation, the reflectance runs from 67 to 71%, a contrast of 4 points.", "The absorption of a small sphere of it in water has no strong, clear peak between 0.5 and 5 eV, but rises to 95 μm² per μm³ by 5 eV. The sphere's plasmon needs ε₁ near −3.5 and a small ε₂.", "From 4.51 eV to 4.75 eV, ε₁ is negative for one polarisation and positive for another, and that is the widest of several such stretches. But to count as hyperbolic it has to be larger in size than ε₂ in both, and no such range is 0.05 eV wide. Within that stretch it comes nearest at 4.60 eV, where ε is −1.8 + 3.9i along a and 0.19 + 3.6i along b."]}, "run_times": {"this_property": ["r²SCAN single point with independent-particle optics (14 atoms, 200 k-points, 100-point k-mesh for the optics, 219 bands, k·p interpolation between the k-points): 79 s on 16 vCPUs (AMD EPYC)."]}}